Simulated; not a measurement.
{"material": "amorphous Ti₀.₆Y₀.₄O₁.₈ on GaN", "family": "amorphous insulators on GaN and silicon carbide", "design": {"channel": "GaN", "host": "Ti", "guest": "Y", "share": 0.4, "nitrogen": 0}, "what": "one cell of amorphous Ti₀.₆Y₀.₄O₁.₈", "formula": "Ti21Y14O63", "method": "Quenched from the melt with the learned potential PET-MAD, which also gave the vibrations, and relaxed with its cell in r²SCAN (our DFT code). The gap with vibrations is from one snapshot, so its difference from the gap at rest is noisy. A gap is at Γ. It passes over one filled level for every 20 anions, and up to as many empty ones that are spread over fewer than ten atoms. The optical permittivity is from r²SCAN in VASP.", "check_against_measurements": {"summary": "Barriers for holes were compared with 18 photoemission values from three groups, mostly of simple oxides on GaN. A change of insulator within one group's values was 0.63 eV off, against 1.03 eV for predicting no change, but among the metal oxides alone it was hardly better than predicting no change. Barriers for electrons failed the same check (1.6 eV off, no better than no change), and oxynitrides, the interface's own dipole and the other properties are unchecked.", "properties": {"barrier for holes": {"bar": "missed, with an error in a change of 0.63 eV, where 0.5 was allowed and predicting no change gives 1.03", "least_change_taken_as_resolved": "0.65 eV"}}, "failed": {"barrier for electrons": "an error in a change of 1.63 eV, against a bar of 0.50 and 1.60 for predicting no change"}}, "known_limit": "Against 12 measured cases on GaN and SiC, ten of this method's conduction edges were within about 0.8 eV, as often high as low. MgO's was about 3 eV too low, and that of an oxide of Al and Ti 1.5 eV too high. So a change in the barrier for electrons between insulators was no better than predicting none.", "caveats": ["By our own rule, a cell is partly crystallised if its cations' strongest Bragg peak is over half a perfect crystal's. Glassy ones have 0.15 to 0.4 of it, and some lie between.", "The hybrid's gaps of these glasses can miss those of real films by about 2 eV either way. Silica's is 9.9 eV against a measured 8.9 (Afanas'ev and Stesmans, 2000), and MgO's barriers on GaN are 2.3 eV for holes and 0.1 for electrons, against a measured 1.2 and 2.8 (Supardan and colleagues, 2019)."], "quench_ps": 14.4, "partly_crystallised": false, "density_g_cm3": 4.165, "optical_permittivity_zz": 4.35, "gap_ev": {"r2scan": 3.601, "hse06": 4.837, "dielectric_dependent_pbe0": 5.409, "dielectric_dependent_pbe0_with_vibrations": 5.048}, "cations": {"Ti": {"anions_around": 5.381, "median_bond_angstrom": 1.929}, "Y": {"anions_around": 7.0, "median_bond_angstrom": 2.331}}, "largest_force_left_ev_angstrom": 0.057, "structure_from_learned_potential": {"lattice_angstrom": [[10.898, 0.0, 0.0], [0.0, 10.898, 0.0], [0.0, 0.0, 10.898]], "sites_fractional": [["O", 0.9077, 0.6811, 0.8364], ["Y", 0.014, 0.8582, 0.8979], ["O", 0.4389, 0.0362, 0.2407], ["O", 0.0181, 0.3346, 0.2199], ["Ti", 0.9265, 0.757, 0.2632], ["Y", 0.0454, 0.1501, 0.125], ["O", 0.189, 0.9702, 0.8605], ["Y", 0.6253, 0.8064, 0.6616], ["O", 0.2487, 0.2712, 0.487], ["O", 0.8995, 0.8279, 0.1001], ["Ti", 0.3698, 0.2289, 0.5967], ["O", 0.7636, 0.2457, 0.7024], ["O", 0.0658, 0.9325, 0.5452], ["O", 0.9218, 0.8851, 0.3577], ["O", 0.8403, 0.2738, 0.0301], ["Ti", 0.5915, 0.018, 0.9186], ["Ti", 0.5303, 0.6955, 0.9317], ["Ti", 0.682, 0.3059, 0.0298], ["O", 0.4343, 0.8553, 0.5631], ["Ti", 0.6161, 0.2799, 0.7606], ["O", 0.5814, 0.622, 0.0674], ["O", 0.5852, 0.1712, 0.0399], ["Y", 0.8646, 0.2353, 0.3463], ["Ti", 0.7149, 0.558, 0.174], ["O", 0.073, 0.5219, 0.6538], ["O", 0.5983, 0.532, 0.3228], ["O", 0.1753, 0.7689, 0.0002], ["O", 0.3078, 0.6072, 0.5648], ["O", 0.5578, 0.1251, 0.7912], ["Y", 0.4549, 0.647, 0.424], ["O", 0.4134, 0.7887, 0.0489], ["O", 0.8223, 0.4599, 0.2677], ["Ti", 0.816, 0.9776, 0.0864], ["O", 0.8072, 0.5383, 0.021], ["O", 0.1218, 0.803, 0.2645], ["O", 0.372, 0.2814, 0.9642], ["O", 0.4157, 0.4358, 0.4255], ["O", 0.8493, 0.0896, 0.2006], ["O", 0.0374, 0.2657, 0.7032], ["Y", 0.3789, 0.4705, 0.046], ["Ti", 0.5398, 0.3695, 0.3154], ["Ti", 0.4609, 0.9454, 0.4206], ["Ti", 0.9624, 0.6729, 0.6742], ["O", 0.6185, 0.9616, 0.4327], ["O", 0.6086, 0.3991, 0.147], ["O", 0.1056, 0.7548, 0.7215], ["Y", 0.2504, 0.5979, 0.766], ["O", 0.4185, 0.5809, 0.886], ["Ti", 0.4897, 0.898, 0.1567], ["Y", 0.9958, 0.4326, 0.0214], ["O", 0.9548, 0.633, 0.3921], ["O", 0.9517, 0.9929, 0.7452], ["O", 0.6135, 0.6624, 0.5305], ["O", 0.6425, 0.9245, 0.098], ["O", 0.1933, 0.4738, 0.9316], ["O", 0.8599, 0.781, 0.5971], ["O", 0.0812, 0.0951, 0.3234], ["Y", 0.2423, 0.9227, 0.6508], ["Ti", 0.4023, 0.1679, 0.0819], ["O", 0.9278, 0.3918, 0.4733], ["O", 0.6489, 0.3931, 0.8845], ["O", 0.2634, 0.9624, 0.4207], ["Ti", 0.9573, 0.4, 0.6525], ["O", 0.302, 0.5929, 0.1866], ["O", 0.4197, 0.0094, 0.9971], ["O", 0.3411, 0.7954, 0.795], ["O", 0.4152, 0.2896, 0.219], ["Ti", 0.3045, 0.8758, 0.9317], ["Y", 0.2119, 0.2765, 0.8293], ["O", 0.2973, 0.1256, 0.6996], ["O", 0.7562, 0.0379, 0.9275], ["O", 0.7266, 0.9742, 0.6527], ["O", 0.5687, 0.863, 0.8585], ["O", 0.245, 0.1361, 0.1295], ["Y", 0.9091, 0.1686, 0.8437], ["O", 0.9054, 0.4205, 0.8312], ["Ti", 0.176, 0.6881, 0.153], ["O", 0.0656, 0.2522, 0.9555], ["Y", 0.2832, 0.1514, 0.3323], ["O", 0.8551, 0.1037, 0.4971], ["O", 0.1586, 0.4818, 0.3884], ["O", 0.0383, 0.5884, 0.168], ["O", 0.7638, 0.6933, 0.2607], ["O", 0.8323, 0.5411, 0.6537], ["Ti", 0.7898, 0.55, 0.8492], ["Ti", 0.0953, 0.9397, 0.3823], ["Y", 0.7693, 0.5704, 0.4527], ["Ti", 0.2679, 0.4518, 0.5121], ["O", 0.4417, 0.1208, 0.4821], ["Ti", 0.0088, 0.4807, 0.3241], ["O", 0.6533, 0.6491, 0.8135], ["O", 0.4653, 0.8103, 0.302], ["O", 0.5324, 0.2997, 0.6209], ["O", 0.9659, 0.0245, 0.9969], ["Ti", 0.8879, 0.963, 0.5951], ["O", 0.6592, 0.2729, 0.3801], ["Y", 0.6545, 0.1265, 0.5394], ["O", 0.3, 0.3879, 0.6794]]}, "structure_after_r2scan": {"lattice_angstrom": [[11.167, -0.004, -0.027], [-0.004, 10.878, 0.059], [-0.027, 0.059, 10.692]], "sites_fractional": [["O", 0.9112, 0.6768, 0.8413], ["Y", 0.0171, 0.8591, 0.9019], ["O", 0.4413, 0.038, 0.2414], ["O", 0.009, 0.3331, 0.2212], ["Ti", 0.9304, 0.756, 0.2663], ["Y", 0.0429, 0.15, 0.1289], ["O", 0.1927, 0.9717, 0.8679], ["Y", 0.6182, 0.8191, 0.6539], ["O", 0.2583, 0.2696, 0.4824], ["O", 0.9027, 0.8265, 0.0999], ["Ti", 0.3724, 0.2253, 0.6001], ["O", 0.7486, 0.2339, 0.7178], ["O", 0.0713, 0.9368, 0.5484], ["O", 0.93, 0.8862, 0.359], ["O", 0.8373, 0.2714, 0.0322], ["Ti", 0.5944, 0.0191, 0.9073], ["Ti", 0.5311, 0.6976, 0.9311], ["Ti", 0.6978, 0.3443, 0.0138], ["O", 0.4262, 0.8431, 0.5652], ["Ti", 0.6064, 0.2662, 0.7828], ["O", 0.5995, 0.6453, 0.0703], ["O", 0.5974, 0.2102, 0.9658], ["Y", 0.8464, 0.2435, 0.34], ["Ti", 0.7124, 0.5635, 0.1776], ["O", 0.0711, 0.524, 0.6595], ["O", 0.6001, 0.5351, 0.323], ["O", 0.1785, 0.7688, 0.0061], ["O", 0.3067, 0.6052, 0.5611], ["O", 0.5566, 0.0922, 0.7591], ["Y", 0.4585, 0.6471, 0.4295], ["O", 0.4188, 0.7923, 0.0505], ["O", 0.8176, 0.4592, 0.2719], ["Ti", 0.8178, 0.9765, 0.0881], ["O", 0.7948, 0.5169, 0.0203], ["O", 0.1221, 0.7949, 0.2706], ["O", 0.3624, 0.2783, 0.9521], ["O", 0.4166, 0.4376, 0.4188], ["O", 0.8533, 0.0882, 0.2044], ["O", 0.0328, 0.2628, 0.6987], ["Y", 0.3597, 0.4622, 0.0447], ["Ti", 0.5383, 0.3728, 0.3096], ["Ti", 0.4576, 0.9418, 0.4278], ["Ti", 0.9697, 0.676, 0.6775], ["O", 0.6113, 0.9491, 0.4649], ["O", 0.606, 0.4033, 0.1421], ["O", 0.1088, 0.7555, 0.7276], ["Y", 0.252, 0.5958, 0.7651], ["O", 0.4205, 0.578, 0.8935], ["Ti", 0.4967, 0.9016, 0.158], ["Y", 0.9898, 0.4336, 0.0182], ["O", 0.9557, 0.6303, 0.3944], ["O", 0.9594, 0.9951, 0.7468], ["O", 0.6159, 0.6629, 0.5359], ["O", 0.6468, 0.9369, 0.1089], ["O", 0.19, 0.4743, 0.9331], ["O", 0.8745, 0.7824, 0.594], ["O", 0.0946, 0.0878, 0.32], ["Y", 0.242, 0.9224, 0.654], ["Ti", 0.3946, 0.1681, 0.0745], ["O", 0.9227, 0.3916, 0.4749], ["O", 0.6585, 0.415, 0.8571], ["O", 0.2678, 0.9579, 0.4239], ["Ti", 0.9588, 0.4022, 0.6558], ["O", 0.3001, 0.5908, 0.1889], ["O", 0.4326, 0.0153, 0.9956], ["O", 0.3382, 0.7935, 0.7992], ["O", 0.4159, 0.2904, 0.2076], ["Ti", 0.3049, 0.8737, 0.9371], ["Y", 0.2007, 0.2717, 0.823], ["O", 0.2919, 0.1244, 0.7003], ["O", 0.7571, 0.0299, 0.9263], ["O", 0.7432, 0.9695, 0.6609], ["O", 0.5669, 0.8607, 0.8585], ["O", 0.2457, 0.1357, 0.1224], ["Y", 0.9041, 0.1671, 0.8452], ["O", 0.9035, 0.4139, 0.8282], ["Ti", 0.1723, 0.6807, 0.1574], ["O", 0.0609, 0.2545, 0.9569], ["Y", 0.2872, 0.1457, 0.3317], ["O", 0.8481, 0.1084, 0.4958], ["O", 0.1527, 0.4753, 0.3902], ["O", 0.0348, 0.5853, 0.1666], ["O", 0.7695, 0.6957, 0.2658], ["O", 0.832, 0.5443, 0.6556], ["Ti", 0.783, 0.5519, 0.8318], ["Ti", 0.1019, 0.9347, 0.3844], ["Y", 0.7692, 0.576, 0.4547], ["Ti", 0.2709, 0.4491, 0.5063], ["O", 0.4426, 0.1173, 0.4857], ["Ti", 0.0036, 0.4756, 0.3299], ["O", 0.6553, 0.6564, 0.8112], ["O", 0.4728, 0.8121, 0.3059], ["O", 0.5234, 0.2971, 0.6401], ["O", 0.9646, 0.0261, 0.9985], ["Ti", 0.8926, 0.9659, 0.5943], ["O", 0.6485, 0.2741, 0.3837], ["Y", 0.6542, 0.1251, 0.5539], ["O", 0.2929, 0.389, 0.678]]}, "run_times": ["r²SCAN and HSE06 on the channel's crystal in our DFT code (4 atoms): 11 s on 16 vCPUs (Intel Xeon).", "melt, quench and vibrations of the glass with PET-MAD, 6 runs (98 atoms): 1,936 to 2,183 s each on 4 vCPUs (AMD EPYC).", "r²SCAN relaxation of the glass in our DFT code, 6 runs (98 atoms): 217 to 572 s each on 16 vCPUs (AMD EPYC, Intel Xeon).", "levels of the glass in our DFT code, once with HSE06 and twice with dielectric-dependent PBE0, 6 runs (98 atoms): 278 to 451 s each on 16 vCPUs (AMD EPYC).", "melt and quench of the insulator on the channel with PET-MAD, 10 runs (289 atoms): 900 to 3,690 s each on 16 vCPUs (AMD EPYC, Intel Xeon).", "r²SCAN relaxation of the stack in our DFT code, 10 runs (379 atoms): 328 to 873 s each on 16 vCPUs (AMD EPYC, Intel Xeon)."]}